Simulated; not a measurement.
{"formula": "Sn3O4", "space_group": "P4_2/mbc", "property": "point defect", "of": {"defect": "interstitial H"}, "method": {"name": "HSE06 supercell at one k-point, with the atoms held where r²SCAN left them after a search in PBEsol, and corrected for its size", "program": "VASP 6.6.1, with our DFT code for the band gap and the permittivities, and pydefect 0.10.1 for the correction", "known_error": "Hydrogen's levels were 0.09 eV from measured ones on average in eight semiconductors."}, "notes": ["Charges from +1 to −1 were calculated, in a supercell of 56 atoms whose images lie 10.7 Å apart. There, at one mean-value k-point, away from Γ, VASP relaxed 14 defect structures with PBEsol, and then, with r²SCAN, the best at each charge that the defect held. A relaxation stops, often at its first step in the second functional, once it is predicted to gain under 4 meV more in the first or 8 meV in the second, and that gain is counted. One that runs out of steps may have up to 50 meV left. The size correction (after Kumagai and Oba) uses a static permittivity of 11.0 to 14.0 by axis.", "VASP then ran HSE06 on four of the defect's structures and on the perfect cell, with the atoms held. Those are the states that were stable in r²SCAN or might become so, and the hybrid hasn't tested any other charge. The valence-band top is the perfect cell's highest level, moved by r²SCAN's step from its k-point to the true top, and the gap of 2.4 eV is HSE06's by our DFT code. These values leave out spin–orbit coupling, which hardly changes the ground state's gap.", "Only its likeliest places were calculated, so a lower one may have been missed. Only the nearest neighbours are listed, so longer bonds may be left out.", "The remaining notes are on the crystal's structure and ground state.", "The gap in r²SCAN is typically 20 to 30% too narrow, by our tests."], "values": {"host_band_gap_eV": 2.35, "stable_charges": [1, -1], "transition_levels": [{"charges": "+1/-1", "above_valence_band_eV": 1.75, "below_conduction_band_eV": 0.61}]}, "structure": {"cell": {"a": 8.678, "c": 6.222}, "sites": [["Sn", "4d", 0, 0.5, 0.25], ["Sn", "8h", 0.1482, 0.1657, 0], ["O", "8g", 0.3314, 0.8314, 0.25], ["O", "8h", 0.1002, 0.6246, 0]], "relaxed_in": "r²SCAN", "starting_structure": "a guess, made by putting other elements into another crystal's structure, and relaxing or resizing it with learned potentials"}, "ground_state": {"method": "r²SCAN", "program": "our DFT code", "energy_above_hull_meV_per_atom": 38, "magnetic_order": "none"}, "notes_on_the_results": {"notes": ["As the Fermi level rises through the gap, the defect's charge goes from +1 to −1. (+1/−1) lies 1.75 eV above the valence-band top and 0.61 eV below the conduction-band bottom. It takes more than one electron at once (negative U), and there the charge 0 lies 0.46 eV higher.", "Counting from the valence-band top, the study from r²SCAN's energies, in the same gap, has (+1/−1) at 1.65 eV.", "At a charge of +1, it has 1 O at 0.99 Å. At a charge of −1, it has 2 Sn at 2.10 to 2.17 Å."]}, "run_times": {"this_property": ["Our DFT code, r²SCAN single point (28 atoms, 24 k-points): 18 s on 4 vCPUs (AMD EPYC).", "Our DFT code, HSE06 single point with band energies (28 atoms, 36 k-points, bands at 1 k-point): 2.6 min on 16 vCPUs (AMD EPYC).", "Our DFT code, r²SCAN single point with band energies (28 atoms, 54 k-points, bands at 4 k-points): 30 s on 4 vCPUs (AMD EPYC).", "Our DFT code, r²SCAN DFPT Γ-point phonons, permittivity and Born charges with their ground state (28 atoms, 45 k-points, further k-points of its own for the field's response): 2.0 min on 16 vCPUs (AMD EPYC).", "pydefect, finite-size charge corrections, 19 runs: 2 to 5 s each on 4 vCPUs, summing to 44 s.", "Its runs, timed or not, include those on the perfect crystal, and the semilocal search for the defect's structures."]}}